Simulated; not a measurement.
{"series": "dissociative adsorption, as the crystal changes (reaction: N₂H₄(g) → N₂H₃* + H*; face: (000-1)-2×2 with metal adatoms; cover of the other sites: none; site: an adatom and the nearest rest atom)", "what_changes": "the crystal", "about": "These values are gathered from the members' own records, and the series may have further members that aren't given here. A pair of members is compared in the methods that have both. The methods disagree on it if two put it in opposite orders, each by more than any stated margin, and it's otherwise too close to tell if one is within that margin. Signs are counted likewise. A percentage is null where the mean size is within the margin. Agreement between methods doesn't show that they're right.", "quantities": [{"quantity": "the barrier from the lowest earlier minimum on the surface to the saddle, in eV", "methods_and_checks": ["Plane-wave PAW DFT on slabs in the DFT code, with no zero-point terms. A learned potential proposed the structures, r²SCAN+rVV10 converged them, and any other method is a single point on those. This sort of step missed our check against measurements. Against 3 measured activation energies of hydrides' and HCl's sticking on Si(001) and Ge(001), with zero-point terms added and the lowest of our mechanisms for each, r²SCAN+rVV10 was off by 0.33 eV on average (98% of their mean size), and too low in each. On the same structures the error was 0.26 eV (77%) in HSE06-D3(BJ), 0.21 eV (62%) in rev-vdW-DF2, 0.19 eV (57%) in RPBE. An apparent activation energy of sticking is only a rough measure of the saddle's energy from the gas. RPBE has no dispersion term, so can put a state that dispersion binds, as it does a large adsorbed molecule, far too high. The methods' agreement is therefore also counted without it."], "members": [{"member": "AlN, at an adatom and the nearest rest atom (bare Al and bare N)", "r²SCAN+rVV10": 0.58, "HSE06-D3(BJ)": 0.57, "rev-vdW-DF2": 0.46, "RPBE": 0.56, "ωB97M-V": 0.69}, {"member": "GaN, at an adatom and the nearest rest atom (bare Ga and bare N)", "r²SCAN+rVV10": 0.41, "HSE06-D3(BJ)": 0.45, "rev-vdW-DF2": 0.29, "RPBE": 0.36}, {"member": "InN, at an adatom and the nearest rest atom (bare In and bare N)", "r²SCAN+rVV10": 0.28, "HSE06-D3(BJ)": 0.34, "rev-vdW-DF2": 0.21, "RPBE": 0.27}], "agreement": {"margin": 0.03, "all methods but RPBE": {"on_each_member's_sign": {"agree": 3, "disagree": 0}, "on_each_pair's_order": {"agree": 3, "disagree": 0}}, "all methods": {"on_each_member's_sign": {"agree": 3, "disagree": 0}, "on_each_pair's_order": {"agree": 3, "disagree": 0}}, "HSE06-D3(BJ) against r²SCAN+rVV10": {"on_each_member's_sign": {"agree": 3, "disagree": 0}, "on_each_pair's_order": {"agree": 3, "disagree": 0}, "mean_difference": 0.03, "mean_absolute_difference_as_percent_of_the_mean_size": 8.7, "mean_absolute_difference_in_changes_between_members_as_percent_of_their_mean_size": 23.3}, "rev-vdW-DF2 against r²SCAN+rVV10": {"on_each_member's_sign": {"agree": 3, "disagree": 0}, "on_each_pair's_order": {"agree": 3, "disagree": 0}, "mean_difference": -0.103, "mean_absolute_difference_as_percent_of_the_mean_size": 24.4, "mean_absolute_difference_in_changes_between_members_as_percent_of_their_mean_size": 16.7}, "RPBE against r²SCAN+rVV10": {"on_each_member's_sign": {"agree": 3, "disagree": 0}, "on_each_pair's_order": {"agree": 3, "disagree": 0}, "mean_difference": -0.0267, "mean_absolute_difference_as_percent_of_the_mean_size": 6.3, "mean_absolute_difference_in_changes_between_members_as_percent_of_their_mean_size": 13.3}}}, {"quantity": "the largest rise on the whole way from the reactants to the products, any desorption included, in eV", "methods_and_checks": ["Plane-wave PAW DFT on slabs in the DFT code, with no zero-point terms. A learned potential proposed the structures, r²SCAN+rVV10 converged them, and any other method is a single point on those. This sort of step missed our check against measurements. Against 3 measured activation energies of hydrides' and HCl's sticking on Si(001) and Ge(001), with zero-point terms added and the lowest of our mechanisms for each, r²SCAN+rVV10 was off by 0.33 eV on average (98% of their mean size), and too low in each. On the same structures the error was 0.26 eV (77%) in HSE06-D3(BJ), 0.21 eV (62%) in rev-vdW-DF2, 0.19 eV (57%) in RPBE. An apparent activation energy of sticking is only a rough measure of the saddle's energy from the gas. RPBE has no dispersion term, so can put a state that dispersion binds, as it does a large adsorbed molecule, far too high. The methods' agreement is therefore also counted without it."], "members": [{"member": "AlN, at an adatom and the nearest rest atom (bare Al and bare N)", "r²SCAN+rVV10": 0.58, "HSE06-D3(BJ)": 0.57, "rev-vdW-DF2": 0.46, "RPBE": 0.56, "ωB97M-V": 0.69}, {"member": "GaN, at an adatom and the nearest rest atom (bare Ga and bare N)", "r²SCAN+rVV10": 0.41, "HSE06-D3(BJ)": 0.45, "rev-vdW-DF2": 0.29, "RPBE": 0.36}, {"member": "InN, at an adatom and the nearest rest atom (bare In and bare N)", "r²SCAN+rVV10": 0.28, "HSE06-D3(BJ)": 0.34, "rev-vdW-DF2": 0.21, "RPBE": 0.27}], "agreement": {"margin": 0.03, "all methods but RPBE": {"on_each_member's_sign": {"agree": 3, "disagree": 0}, "on_each_pair's_order": {"agree": 3, "disagree": 0}}, "all methods": {"on_each_member's_sign": {"agree": 3, "disagree": 0}, "on_each_pair's_order": {"agree": 3, "disagree": 0}}, "HSE06-D3(BJ) against r²SCAN+rVV10": {"on_each_member's_sign": {"agree": 3, "disagree": 0}, "on_each_pair's_order": {"agree": 3, "disagree": 0}, "mean_difference": 0.03, "mean_absolute_difference_as_percent_of_the_mean_size": 8.7, "mean_absolute_difference_in_changes_between_members_as_percent_of_their_mean_size": 23.3}, "rev-vdW-DF2 against r²SCAN+rVV10": {"on_each_member's_sign": {"agree": 3, "disagree": 0}, "on_each_pair's_order": {"agree": 3, "disagree": 0}, "mean_difference": -0.103, "mean_absolute_difference_as_percent_of_the_mean_size": 24.4, "mean_absolute_difference_in_changes_between_members_as_percent_of_their_mean_size": 16.7}, "RPBE against r²SCAN+rVV10": {"on_each_member's_sign": {"agree": 3, "disagree": 0}, "on_each_pair's_order": {"agree": 3, "disagree": 0}, "mean_difference": -0.0267, "mean_absolute_difference_as_percent_of_the_mean_size": 6.3, "mean_absolute_difference_in_changes_between_members_as_percent_of_their_mean_size": 13.3}}}, {"quantity": "the saddle's energy from the gas, in eV", "methods_and_checks": ["Plane-wave PAW DFT on slabs in the DFT code, with no zero-point terms. A learned potential proposed the structures, r²SCAN+rVV10 converged them, and any other method is a single point on those. This sort of step missed our check against measurements. Against 3 measured activation energies of hydrides' and HCl's sticking on Si(001) and Ge(001), with zero-point terms added and the lowest of our mechanisms for each, r²SCAN+rVV10 was off by 0.33 eV on average (98% of their mean size), and too low in each. On the same structures the error was 0.26 eV (77%) in HSE06-D3(BJ), 0.21 eV (62%) in rev-vdW-DF2, 0.19 eV (57%) in RPBE. An apparent activation energy of sticking is only a rough measure of the saddle's energy from the gas. RPBE has no dispersion term, so can put a state that dispersion binds, as it does a large adsorbed molecule, far too high. The methods' agreement is therefore also counted without it."], "members": [{"member": "AlN, at an adatom and the nearest rest atom (bare Al and bare N)", "r²SCAN+rVV10": -1.66, "HSE06-D3(BJ)": -1.67, "rev-vdW-DF2": -1.56, "RPBE": -0.98, "ωB97M-V": -1.55}, {"member": "GaN, at an adatom and the nearest rest atom (bare Ga and bare N)", "r²SCAN+rVV10": -1.47, "HSE06-D3(BJ)": -1.45, "rev-vdW-DF2": -1.33, "RPBE": -0.71}, {"member": "InN, at an adatom and the nearest rest atom (bare In and bare N)", "r²SCAN+rVV10": -1.24, "HSE06-D3(BJ)": -1.2, "rev-vdW-DF2": -1.09, "RPBE": -0.47}], "agreement": {"margin": 0.03, "all methods but RPBE": {"on_each_member's_sign": {"agree": 3, "disagree": 0}, "on_each_pair's_order": {"agree": 3, "disagree": 0}}, "all methods": {"on_each_member's_sign": {"agree": 3, "disagree": 0}, "on_each_pair's_order": {"agree": 3, "disagree": 0}}, "HSE06-D3(BJ) against r²SCAN+rVV10": {"on_each_member's_sign": {"agree": 3, "disagree": 0}, "on_each_pair's_order": {"agree": 3, "disagree": 0}, "mean_difference": 0.0167, "mean_absolute_difference_as_percent_of_the_mean_size": 1.6, "mean_absolute_difference_in_changes_between_members_as_percent_of_their_mean_size": 11.9}, "rev-vdW-DF2 against r²SCAN+rVV10": {"on_each_member's_sign": {"agree": 3, "disagree": 0}, "on_each_pair's_order": {"agree": 3, "disagree": 0}, "mean_difference": 0.13, "mean_absolute_difference_as_percent_of_the_mean_size": 8.9, "mean_absolute_difference_in_changes_between_members_as_percent_of_their_mean_size": 11.9}, "RPBE against r²SCAN+rVV10": {"on_each_member's_sign": {"agree": 3, "disagree": 0}, "on_each_pair's_order": {"agree": 3, "disagree": 0}, "mean_difference": 0.737, "mean_absolute_difference_as_percent_of_the_mean_size": 50.6, "mean_absolute_difference_in_changes_between_members_as_percent_of_their_mean_size": 21.4}}}, {"quantity": "the adsorption energy, in eV", "methods_and_checks": ["Plane-wave PAW DFT on slabs in the DFT code, with no zero-point terms. A learned potential proposed the structures, r²SCAN+rVV10 converged them, and any other method is a single point on those. This sort of step missed our check against measurements. Against 3 measured activation energies of hydrides' and HCl's sticking on Si(001) and Ge(001), with zero-point terms added and the lowest of our mechanisms for each, r²SCAN+rVV10 was off by 0.33 eV on average (98% of their mean size), and too low in each. On the same structures the error was 0.26 eV (77%) in HSE06-D3(BJ), 0.21 eV (62%) in rev-vdW-DF2, 0.19 eV (57%) in RPBE. An apparent activation energy of sticking is only a rough measure of the saddle's energy from the gas. RPBE has no dispersion term, so can put a state that dispersion binds, as it does a large adsorbed molecule, far too high. The methods' agreement is therefore also counted without it."], "members": [{"member": "AlN, at an adatom and the nearest rest atom (bare Al and bare N)", "r²SCAN+rVV10": -2.25, "HSE06-D3(BJ)": -2.25, "rev-vdW-DF2": -2.02, "RPBE": -1.54, "ωB97M-V": -2.25}, {"member": "GaN, at an adatom and the nearest rest atom (bare Ga and bare N)", "r²SCAN+rVV10": -1.88, "HSE06-D3(BJ)": -1.9, "rev-vdW-DF2": -1.62, "RPBE": -1.08}, {"member": "InN, at an adatom and the nearest rest atom (bare In and bare N)", "r²SCAN+rVV10": -1.52, "HSE06-D3(BJ)": -1.55, "rev-vdW-DF2": -1.3, "RPBE": -0.74}], "agreement": {"margin": 0.03, "all methods but RPBE": {"on_each_member's_sign": {"agree": 3, "disagree": 0}, "on_each_pair's_order": {"agree": 3, "disagree": 0}}, "all methods": {"on_each_member's_sign": {"agree": 3, "disagree": 0}, "on_each_pair's_order": {"agree": 3, "disagree": 0}}, "HSE06-D3(BJ) against r²SCAN+rVV10": {"on_each_member's_sign": {"agree": 3, "disagree": 0}, "on_each_pair's_order": {"agree": 3, "disagree": 0}, "mean_difference": -0.0167, "mean_absolute_difference_as_percent_of_the_mean_size": 0.9, "mean_absolute_difference_in_changes_between_members_as_percent_of_their_mean_size": 4.1}, "rev-vdW-DF2 against r²SCAN+rVV10": {"on_each_member's_sign": {"agree": 3, "disagree": 0}, "on_each_pair's_order": {"agree": 3, "disagree": 0}, "mean_difference": 0.237, "mean_absolute_difference_as_percent_of_the_mean_size": 12.6, "mean_absolute_difference_in_changes_between_members_as_percent_of_their_mean_size": 5.5}, "RPBE against r²SCAN+rVV10": {"on_each_member's_sign": {"agree": 3, "disagree": 0}, "on_each_pair's_order": {"agree": 3, "disagree": 0}, "mean_difference": 0.763, "mean_absolute_difference_as_percent_of_the_mean_size": 40.5, "mean_absolute_difference_in_changes_between_members_as_percent_of_their_mean_size": 12.3}}}, {"quantity": "the reaction energy, in eV", "methods_and_checks": ["Plane-wave PAW DFT on slabs in the DFT code, with no zero-point terms. A learned potential proposed the structures, r²SCAN+rVV10 converged them, and any other method is a single point on those. This sort of step missed our check against measurements. Against 3 measured activation energies of hydrides' and HCl's sticking on Si(001) and Ge(001), with zero-point terms added and the lowest of our mechanisms for each, r²SCAN+rVV10 was off by 0.33 eV on average (98% of their mean size), and too low in each. On the same structures the error was 0.26 eV (77%) in HSE06-D3(BJ), 0.21 eV (62%) in rev-vdW-DF2, 0.19 eV (57%) in RPBE. An apparent activation energy of sticking is only a rough measure of the saddle's energy from the gas. RPBE has no dispersion term, so can put a state that dispersion binds, as it does a large adsorbed molecule, far too high. The methods' agreement is therefore also counted without it."], "members": [{"member": "AlN, at an adatom and the nearest rest atom (bare Al and bare N)", "r²SCAN+rVV10": -3.15, "HSE06-D3(BJ)": -3.24, "rev-vdW-DF2": -2.93, "RPBE": -2.6, "ωB97M-V": -3.24}, {"member": "GaN, at an adatom and the nearest rest atom (bare Ga and bare N)", "r²SCAN+rVV10": -2.87, "HSE06-D3(BJ)": -3.01, "rev-vdW-DF2": -2.6, "RPBE": -2.25}, {"member": "InN, at an adatom and the nearest rest atom (bare In and bare N)", "r²SCAN+rVV10": -2.5, "HSE06-D3(BJ)": -2.62, "rev-vdW-DF2": -2.25, "RPBE": -1.87}], "agreement": {"margin": 0.03, "all methods but RPBE": {"on_each_member's_sign": {"agree": 3, "disagree": 0}, "on_each_pair's_order": {"agree": 3, "disagree": 0}}, "all methods": {"on_each_member's_sign": {"agree": 3, "disagree": 0}, "on_each_pair's_order": {"agree": 3, "disagree": 0}}, "HSE06-D3(BJ) against r²SCAN+rVV10": {"on_each_member's_sign": {"agree": 3, "disagree": 0}, "on_each_pair's_order": {"agree": 3, "disagree": 0}, "mean_difference": -0.117, "mean_absolute_difference_as_percent_of_the_mean_size": 4.1, "mean_absolute_difference_in_changes_between_members_as_percent_of_their_mean_size": 7.7}, "rev-vdW-DF2 against r²SCAN+rVV10": {"on_each_member's_sign": {"agree": 3, "disagree": 0}, "on_each_pair's_order": {"agree": 3, "disagree": 0}, "mean_difference": 0.247, "mean_absolute_difference_as_percent_of_the_mean_size": 8.7, "mean_absolute_difference_in_changes_between_members_as_percent_of_their_mean_size": 7.7}, "RPBE against r²SCAN+rVV10": {"on_each_member's_sign": {"agree": 3, "disagree": 0}, "on_each_pair's_order": {"agree": 3, "disagree": 0}, "mean_difference": 0.6, "mean_absolute_difference_as_percent_of_the_mean_size": 21.1, "mean_absolute_difference_in_changes_between_members_as_percent_of_their_mean_size": 12.3}}}]}